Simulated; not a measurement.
{"formula": "RbMnNpBr6", "space_group": "P-31c", "property": "magnetic ground state among collinear orders", "method": {"name": "r²SCAN+U+rVV10 (U = 1.7 eV on Mn)", "program": "dft", "known_error": "On oxides and halides with a U in our tests, it told rightly whether a magnet has a net moment or is an antiferromagnet in 158 of 184, missed measured ordered moments by 0.3 μB on average, and gave an order to 10 of 11 that really have none."}, "notes": ["The moments are spins alone, and a site's is that within a sphere whose radius is about 0.4 of its atom's shortest bond.", "The values with spin–orbit coupling rest on a further run, with no atom moved and the spins started along c. All the others leave it out. A small change in an actinide's spin doesn't show that the coupling matters little.", "A partly filled 5f shell has several states in r²SCAN, and a calculation can end in one that is up to 0.1 eV per atom above the lowest, with another gap and another ranking of the magnetic orders.", "The moments on neptunium are the spins alone, without the orbital moment, which opposes the spin and is usually as large or larger. The real moments on neptunium, and their order, may be quite different, or they may vanish.", "The fillings of the 5f orbitals in these states weren't compared, so some of the difference between them may not be a coupling of the spins.", "r²SCAN puts the filled 5f levels of neptunium too high and the empty ones too low, so the real gap may be much wider than r²SCAN's, as it was by 1.5 to 2 eV in our tests of three dioxides."], "caution": "Some of these results are doubtful; see the notes after them.", "values": {"magnetic_order": "antiferromagnetic", "kind_of_order_is_decided_in_this_method": true, "net_moment_μB_per_formula_unit": 0.0, "site_moments_μB": {"Mn": [4.57, -4.57], "Np": [3.76, -3.76], "Br": 0.0}, "with_spin_orbit": {"sizes_of_spin_moments_μB": {"Mn": 4.57, "Np": 3.62}}, "without_it_on_the_same_k_points": {"sizes_of_spin_moments_μB": {"Mn": 4.57, "Np": 3.76}}, "list_of_orders": [{"order": "the ground state's order (spins opposed in 2/3 of the Mn–Np pairs at 4.23 Å and all at 7.07 Å)", "energy_meV_per_magnetic_atom": -27}, {"order": "spins opposed in 2/3 of the Mn–Np pairs at 4.23 Å and none at 7.07 Å", "energy_meV_per_magnetic_atom": -26}, {"order": "spins opposed in 2/3 of the Mn–Np pairs at 4.23 Å and half at 7.07 Å", "energy_meV_per_magnetic_atom": -26}, {"order": "spins opposed in 1/3 of the Mn–Np pairs at 4.23 Å and half at 7.07 Å", "energy_meV_per_magnetic_atom": -26}, {"order": "parallel spins", "energy_meV_per_magnetic_atom": 0}, {"order": "spins opposed in all of the Mn–Np pairs at 4.23 Å and half at 7.07 Å", "energy_meV_per_magnetic_atom": 265}, {"order": "Mn opposed to Np (spins opposed in all of the Mn–Np pairs at 4.23 Å and all at 7.07 Å)", "energy_meV_per_magnetic_atom": 266}]}, "structure": {"cell": {"a": 7.275, "c": 14.316}, "sites": [["Rb", "2b", 0, 0, 0], ["Mn", "2c", "1/3", "2/3", 0.25], ["Np", "2d", "2/3", "1/3", 0.25], ["Br", "12i", 0.0201, 0.384, 0.1377]], "relaxed_in": "r²SCAN+U+rVV10 (U = 1.7 eV on Mn)", "starting_structure": "a calculated one from the Alexandria database"}, "ground_state": {"method": "r²SCAN+U+rVV10", "program": "dft", "energy_above_hull_meV_per_atom": 61}, "notes_on_the_results": {"notes": ["By their coarse meshes of k-points, the list's energies can be several meV off.", "Spins are opposed in 2/3 of the Mn–Np pairs at 4.20 Å. The spins form (102) layers 1.6 to 3.2 Å apart, two up and two down.", "This is the lowest state found from 13 collinear starts. The list's distances and energies, per Mn or Np atom, are from rougher runs with fewer k-points, on the structure relaxed from parallel spins. With the two compared states relaxed and with the full k-points, this state lies 31 meV per Mn or Np atom below parallel spins. The list leaves out further states, from +87 up. In the list, the states at +265 and +266 are metals.", "In its magnetic order, a distortion strains the crystal by up to 1.0% and shifts atoms by up to 0.05 Å, which is averaged out in the structure that is given."]}}